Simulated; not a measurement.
{"formula": "Sr2Pd6SiB", "space_group": "R-3m", "property": "electric field gradients and quadrupole couplings", "method": {"name": "r²SCAN", "program": "our DFT code", "known_error": "In our tests on 74 crystals, 83 quadrupole couplings of various elements lay typically 10% from the measured ones, and within 25% four times in five, though small ones can be far off."}, "notes": ["The gradients are for atoms at rest. Vzz is the tensor's principal value of largest size. A coupling is the size of eQVzz/h, for the isotope's tabulated quadrupole moment Q (Stone, IAEA, INDC(NDS)-0833, 2021).", "The gradient at Pd is what is left of large parts that cancel. In our repeats of gradients over 0.3 × 10²¹ V/m² that passed our other checks, our DFT code's and VASP's sizes differed by over a quarter at 3 of 36 sites of Pd and 12 of 55 of Pt."], "caution": "Some of these results are doubtful; see the notes after them.", "structure": {"cell": {"a": 5.916, "c": 17.907}, "sites": [["Sr", "6c", 0, 0, 0.2789], ["Pd", "18h", 0.1559, 0.8441, 0.1058], ["Si", "3a", 0, 0, 0], ["B", "3b", 0, 0, 0.5]], "relaxed_in": "r²SCAN", "starting_structure": "a calculated one from the Alexandria database"}, "values": {"sites": {"Sr": {"Vzz_1e21_V_per_m2": 0.32, "asymmetry": 0.0, "isotope": "87Sr", "quadrupole_coupling_size_MHz": 2.33, "highest_NQR_line_MHz": 0.388}, "Pd": {"Vzz_1e21_V_per_m2": -7.96, "asymmetry": 0.22, "isotope": "105Pd", "quadrupole_coupling_size_MHz": 127, "highest_NQR_line_MHz": 37.7}, "Si": {"Vzz_1e21_V_per_m2": -6.05, "asymmetry": 0.0}, "B": {"Vzz_1e21_V_per_m2": 0.13, "asymmetry": 0.0, "Vzz_axis": "along c", "isotope": "11B", "quadrupole_coupling_size_MHz": 0.123, "highest_NQR_line_MHz": 0.062}}}, "ground_state": {"method": "r²SCAN", "program": "our DFT code", "energy_above_hull_meV_per_atom": 26, "magnetic_order": "none"}, "notes_on_the_results": {"notes": ["By Löwdin's projections, B's p orbital along the axis of Vzz holds 0.88 electrons, and the two across it 0.87 each on average. These counts move charge from anions to cations, so they compare only between sites with like neighbours, and to about 0.03 electron. In our tests an imbalance of under 0.2 electron followed the gradient poorly.", "At Sr, Pd and Si, a coarser mesh of k-points may change the gradient by up to a quarter, or by 0.04 × 10²¹ V/m² where it is small."]}, "run_times": {"this_property": ["Our DFT code, r²SCAN single point with electric field gradients, 2 runs (10 atoms): 10 s (11×11×11 k-mesh) and 14 s (2,646 k-points) on 16 vCPUs (AMD EPYC).", "Our DFT code, r²SCAN single point (10 atoms, 675 k-points): 27 s on 4 vCPUs (AMD EPYC).", "Together these used 8.2 vCPU-minutes."]}}